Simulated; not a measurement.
{"formula": "Ba2IrO4", "space_group": "I4/mmm", "property": "dilute substitutional solute", "of": {"solute": "Cu"}, "method": {"name": "r²SCAN supercell, relaxed in a fixed cell and corrected for its strain", "program": "dft", "known_error": "In pure non-magnetic metals, plain r²SCAN missed 22 measured heats of solution by 0.13 eV on average and up to 0.5, 32 changes of volume by 0.6 Å³ and up to 3.8, with transition metals' the worst, and 18 bindings with a vacancy by 0.07 eV and up to 0.2, and all three heats at saturation were 0.3 to 0.7 eV too high; no compound was checked; no magnet was checked in this functional."}, "notes": ["One atom of Cu took the place of one of Ir or Ba or O in a ferromagnetic supercell of 63 atoms that repeats every 10.8 Å, and the atoms were relaxed in the fixed cell. Each of four unlike sites was calculated.", "An element's sites are numbered in the order in which the structure lists them.", "The values leave out spin–orbit coupling.", "The remaining notes are on the crystal's structure and ground state.", "Without a U, r²SCAN can turn an insulating oxide or halide with moments into a metal.", "The magnetic orders were compared without spin–orbit coupling, which is strong on Ir, and can change which is lowest.", "r²SCAN can give a metal moments that are too large, or that the real one lacks, and can choose the wrong order."], "caution": "The crystal's structure or ground state is in some doubt; see the notes after the results.", "values": {"replaces": "Ir", "heat_of_solution_from_its_element_eV": -0.76, "chemical_potential_of_the_replaced_atom_for_that_heat_from_its_element_eV": -0.37, "heat_of_solution_at_saturation_eV": -0.25, "change_of_volume_Å3_per_solute_atom": 2.7, "solute_moment_μB": 0.7}, "structure": {"cell": {"a": 4.011, "c": 13.372}, "sites": [["Ba", "4e", 0, 0, 0.3546], ["Ir", "2a", 0, 0, 0], ["O", "4c", 0, 0.5, 0], ["O", "4e", 0, 0, 0.1544]], "relaxed_in": "r²SCAN", "starting_structure": "a calculated one from the Materials Project"}, "ground_state": {"method": "r²SCAN", "program": "dft", "energy_above_hull_meV_per_atom": 14, "magnetic_order": "ferromagnetic", "kind_of_order_is_decided_in_this_method": false}, "notes_on_the_results": {"notes": ["Its heat of solution on Ir is −0.76 eV, counted from fcc Cu (space group Fm-3m), so dissolving it gives off heat. That is for the growth of the host that favours the solute most, with a chemical potential, counted from the element at 0 K, of −0.37 eV for Ir, in equilibrium with solid Ba₅Ir₂O₉ (structure by analogy), solid Ba₄Ir₃O₁₀ from the Materials Project and solid Ba₅Ir₂O₁₀ (structure by analogy). The heat would be 2.53 eV on Ba, 3.25 eV on O1 and 4.39 eV on O2, in the growth that favours each. So those differences needn't be site preferences. The Cu prefers the site of Ir to that of Ba by 3.29 eV where the host is grown poorest in Ir or Ba, and the site of Ir to that of Ba by 3.10 eV where it is poorest in O. At saturation the heat on Ir is −0.25 eV, with chemical potentials, counted from the elements at 0 K, of −0.51 eV for Cu and −0.37 eV for Ir, in equilibrium with solid Ba₅Ir₂O₉ (structure by analogy), solid Ba₄Ir₃O₁₀ from the Materials Project, solid Ba₅Ir₂O₁₀ (structure by analogy) and solid Ba₄CuIr₂O₉ (structure by analogy). That heat depends on how stable solid Ba₅Ir₂O₉, solid Ba₅Ir₂O₁₀ and solid Ba₄CuIr₂O₉ really are, for which only a predicted structure was used. With little or no cost even then, it may dissolve far beyond the dilute limit, or form a compound that isn't listed.", "With the Cu on Ir, relaxing moves the nearest atoms: 6 O by between 0.02 Å inwards and 0.10 Å outwards. The Cu stays on the site, and as nearest neighbours has 6 O at 2.04 to 2.11 Å. By the cell's stress and the host's bulk modulus, each atom of Cu would swell the crystal by 2.7 Å³, or 18% of a mean atom's volume. The Cu has a moment of 0.65 μB, along the host's. It changes the crystal's net moment by +3.60 μB.", "On Ba the Cu would change the volume by −2.0 Å³, ends 0.86 Å off the site, has a moment of 0.47 μB along the host's, and has 4 O at 2.02 Å. On O2 it would change the volume by +11.9 Å³, has next to no moment, and has 1 Ir at 2.37 Å and 1 Ba at 2.70 Å.", "With the Cu on O1, a check fails. It changes the moments of atoms over 5.0 Å away by up to 0.8 μB, so the supercell has left the crystal's magnetic state. That bears only on a much dearer site's figure.", "No site between the atoms was calculated. Each cell was relaxed again after the Cu had been pushed 0.3 Å off its place, so that no symmetry could hold it. That lowered the cell's energy by 1.41 eV for the lone Cu on O1, and the results above are for that form. A lower form may still have been missed. Zero-point motion and the entropy of vibrations are left out.", "The remaining notes are on the crystal's structure and ground state.", "The magnetic order is undecided, since the lowest states are too close to rank with confidence.", "Spin–orbit coupling takes the ground state's largest spin moment from 0.41 to 0.21 μB."]}, "run_times": {"this_property": ["Choice of a supercell: 3 s on 16 vCPUs (AMD EPYC).", "r²SCAN single point (7 atoms, 1,728 k-points, spin-polarised): 45 s on 4 vCPUs (AMD EPYC).", "r²SCAN single point, 16 runs (spin-polarised): from 12 s (7 atoms, 1,728 k-points) to 3.5 min (63 atoms, 192 k-points) on 16 vCPUs (AMD EPYC), summing to 19 min.", "r²SCAN single point (63 atoms, 192 k-points, spin-polarised): 6.9 min on 32 vCPUs (AMD EPYC).", "r²SCAN relaxation in a fixed cell, 13 runs (63 atoms, 16 k-points, spin-polarised): from 32 s (5 steps) to 6.4 min (15 steps) on 16 vCPUs (AMD EPYC), summing to 22 min.", "Together these used 15 vCPU-hours.", "Its runs, timed or not, include those on the perfect crystal, but not any shared ones behind its elements' energies and its competing phases."]}}